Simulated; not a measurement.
{"material": "amorphous HfO₂", "defect": "Eu in place of Hf", "method": "These results are calculated by density functional theory, in the hybrid HSE06 unless a key names another functional. The film is modelled by 6 periodic cells, with no surface, which were chosen from 12 for a low energy and a wide gap. First the learned potential PET-MAD-S 1.6 quenched them from the melt at about 70 K/ps, with springs to keep hot anions from pairing. r²SCAN then aged each by keeping whichever of over 100 local disturbances lowered it, and r²SCAN+rVV10 relaxed it to zero stress. Plain r²SCAN then relaxed its atoms once more. Each site is a random Hf atom of a cell. The film only relaxes about the defect, and isn't melted or annealed with it, so an impurity that was there during growth may be bonded otherwise. Our plane-wave PAW DFT code relaxed each charge at fixed volume and spin, first in r²SCAN (500 eV) from distorted starts and from the neighbouring charges' structures, and then in HSE06 (450 eV) from the best of those, at Γ. Spin–orbit coupling and zero-point motion are left out. Charged cells have Kumagai and Oba's correction, and vertical levels that of Gake et al., both in our own code, with the film's dielectric constants from perturbation theory in r²SCAN, at Γ in one to three of its cells.", "known_error": "In our tests, mostly on vacancies, H and main-group guests in oxides and nitrides, a site's thermodynamic level in HSE06 moved by 0.05 eV in VASP at the same structures (root mean square), by 0.2 in a cell four times as large, and by 0.2 with 60% more starts, which moved a mean of six sites by 0.1. Most hardly moved, and a few by 1 eV or more. Those starts moved HSE06's vertical levels by 0.4 eV, and formation energies in both HSE06 and r²SCAN by 0.2, apart from two sites in Si₃N₄. Where we compared them, HSE06's gaps of such cells lay from about 1.5 eV under measured ones (SiO₂ and AlN) to about 1 over (Nb₂O₅), so whether a level near an edge is in a real film's gap isn't settled.", "check_against_measurements": "In HSE06, eleven vertical levels in amorphous oxides were 0.9 eV from measured absorption, photoemission and detrapping energies (root mean square), which misses our bar of 0.6, though an absorption also has the attraction that these leave out. The error in a change was 1.2 eV, against 2.1 for predicting none. HSE06's thermodynamic levels in two silicate glasses failed against redox potentials in melts: under 80% of pairs were in order, and changes were worse than predicting none. A melt compensates each charge and these cells don't, and the errors follow the defect's charge, by about 1 eV for each unit.", "warnings": ["Where a relaxed state has an unpaired hole on the film's anions, its spin was only tried parallel to the 4f shell's."], "definitions": "A level is the Fermi level at which two relaxed charges are equal in energy, whatever barrier lies between them. A vertical level keeps the atoms of its first charge, and has no attraction between electron and hole. Each method's edges are its own highest filled and lowest empty levels of the same cell with nothing added. They can be tail states, and they and the film's own traps can lie on the miscoordinated atoms that a fast quench leaves. U is the level at which a charge gains an electron less that at which it loses one. It is given only at sites where every carrier is on or beside the defect, and the spin on the Eu changes in both steps with no bond between anions made or broken, so its mean needn't be the difference of the mean levels. A carrier counts as spread if under about half of it lies in a sphere of 15 atoms' volume. So small a cell can't hold a shallow, hydrogen-like state. A state with no unpaired electron is spin-restricted. Each method has its own state of each charge, which is the lowest that it found, except that one with a spread carrier has to be 0.7 eV lower to count, and one with a carrier trapped elsewhere 0.5 eV. Charges that weren't tried can be lower, as the film itself can trap further carriers. A bond is any contact within 0.45 Å of the covalent radii's sum that no third atom bridges at over 80°. Formation energies have the Fermi level at the method's own valence edge, and exchange atoms with distorted bcc Eu and hcp Hf. They leave out what the glass itself gained, where undoing the defect shows a gain. If the Eu held all the change, its formal valence would be the charge plus 4.", "charges_tried": ["0", "−1", "−2"], "sites": 5, "further_sites_left_out_as_their_cells_began_to_crystallise_in_the_search": ["site 2 of 6"], "levels": [{"charges": "0/−1", "above_valence_edge_in_hse06_ev": {"mean": 1.01, "standard_deviation": 0.19, "sites": 5}, "below_conduction_edge_in_hse06_ev": {"mean": 4.64, "standard_deviation": 0.23, "sites": 5}, "above_valence_edge_by_site_in_hse06_ev": [1.09, 0.72, 1.04, 1.25, 0.98], "above_valence_edge_where_all_carriers_are_on_or_beside_the_defect_in_hse06_ev": {"mean": 1.02, "standard_deviation": 0.22, "sites": 4}, "above_valence_edge_in_r2scan_ev": {"mean": 0.35, "standard_deviation": 0.17, "sites": 5}, "notes_on_hse06": ["At 4 of the 5 sites the spin changes on the atoms beside the Eu, and hardly on the Eu itself.", "At 1 of the 5 sites a carrier lies mainly on the film's atoms beyond the defect's first neighbours at charge 0, in a trap that the film has anyway or that the defect made."]}, {"charges": "−1/−2", "above_valence_edge_in_hse06_ev": {"mean": 4.25, "standard_deviation": 0.26, "sites": 5}, "below_conduction_edge_in_hse06_ev": {"mean": 1.4, "standard_deviation": 0.2, "sites": 5}, "above_valence_edge_by_site_in_hse06_ev": [4.41, 4.45, 4.05, 4.45, 3.91], "above_valence_edge_in_r2scan_ev": {"mean": 3.12, "standard_deviation": 0.24, "sites": 5}}], "vertical_levels": [{"from_charge": "0", "to_charge": "−1", "above_valence_edge_in_hse06_ev": {"mean": 2.66, "standard_deviation": 0.26, "sites": 4}, "below_conduction_edge_in_hse06_ev": {"mean": 3.0, "standard_deviation": 0.33, "sites": 4}, "above_valence_edge_by_site_in_hse06_ev": [2.47, 2.49, 3.03, 2.66, null], "notes_on_hse06": ["At 1 of the 5 sites there is no value, as a carrier lay away from the defect, the orbital nearest the gap wasn't the defect's, the changed state wasn't found on it, or a calculation failed. The mean leaves such sites out."]}, {"from_charge": "−1", "to_charge": "0", "above_valence_edge_in_hse06_ev": {"mean": 0.11, "standard_deviation": 0.02, "sites": 2}, "below_conduction_edge_in_hse06_ev": {"mean": 5.57, "standard_deviation": 0.04, "sites": 2}, "above_valence_edge_by_site_in_hse06_ev": [0.09, null, null, 0.12, null], "notes_on_hse06": ["At 3 of the 5 sites there is no value, as a carrier lay away from the defect, the orbital nearest the gap wasn't the defect's, the changed state wasn't found on it, or a calculation failed. The mean leaves such sites out."]}, {"from_charge": "−1", "to_charge": "−2", "above_valence_edge_in_hse06_ev": {"mean": 5.27, "standard_deviation": 0.26, "sites": 5}, "below_conduction_edge_in_hse06_ev": {"mean": 0.39, "standard_deviation": 0.21, "sites": 5}, "above_valence_edge_by_site_in_hse06_ev": [5.34, 5.42, 5.16, 5.54, 4.88]}, {"from_charge": "−2", "to_charge": "−1", "above_valence_edge_in_hse06_ev": {"mean": 3.16, "standard_deviation": 0.27, "sites": 5}, "below_conduction_edge_in_hse06_ev": {"mean": 2.49, "standard_deviation": 0.21, "sites": 5}, "above_valence_edge_by_site_in_hse06_ev": [3.37, 3.45, 2.88, 3.24, 2.86]}], "states_in_hse06": [{"charge": "0", "sites_by_where_its_carriers_lie": {"on or beside the defect": 4, "some trapped elsewhere in the film": 1}, "sites_where_it_is_the_lowest_of_the_charges_tried_somewhere_in_the_gap": 5, "sites_by_unpaired_electrons": {"7": 5}, "sites_by_element_with_most_spin": {"Eu": 5}, "the_guests_spin_and_bonds_are_of": "the 4 of these sites with no carrier elsewhere", "spin_on_the_added_Eu_where_the_state_has_unpaired_electrons": {"mean": 6.0, "standard_deviation": 0.01, "sites": 4}, "bonds_of_the_added_Eu": {"O": {"mean_number": 7.0, "mean_length_angstrom": 2.35}}, "formation_energy_in_r2scan_ev": {"mean": 4.36, "standard_deviation": 0.32, "sites": 5}}, {"charge": "−1", "sites_by_where_its_carriers_lie": {"on or beside the defect": 5}, "sites_where_it_is_the_lowest_of_the_charges_tried_somewhere_in_the_gap": 5, "sites_by_unpaired_electrons": {"6": 5}, "sites_by_element_with_most_spin": {"Eu": 5}, "spin_on_the_added_Eu_where_the_state_has_unpaired_electrons": {"mean": 6.0, "standard_deviation": 0.0, "sites": 5}, "bonds_of_the_added_Eu": {"O": {"mean_number": 7.0, "mean_length_angstrom": 2.34}}, "formation_energy_in_r2scan_ev": {"mean": 4.7, "standard_deviation": 0.28, "sites": 5}}, {"charge": "−2", "sites_by_where_its_carriers_lie": {"on or beside the defect": 5}, "sites_where_it_is_the_lowest_of_the_charges_tried_somewhere_in_the_gap": 5, "sites_by_unpaired_electrons": {"7": 5}, "sites_by_element_with_most_spin": {"Eu": 5}, "spin_on_the_added_Eu_where_the_state_has_unpaired_electrons": {"mean": 6.86, "standard_deviation": 0.01, "sites": 5}, "bonds_of_the_added_Eu": {"O": {"mean_number": 7.0, "mean_length_angstrom": 2.45}}, "formation_energy_in_r2scan_ev": {"mean": 7.82, "standard_deviation": 0.44, "sites": 5}}], "film": {"cells": 6, "atoms_in_a_cell": {"Hf": 36, "O": 72}, "atoms_of_all_its_cells_by_number_of_bonds_in_r2scan": {"Hf": {"5": 4, "6": 77, "7": 113, "8": 20, "9": 2}, "O": {"2": 9, "3": 265, "4": 152, "5": 6}}, "density_in_r2scan_rvv10_g_per_cm3": 9.64, "static_dielectric_constant_in_r2scan": 19.14, "electronic_dielectric_constant_in_r2scan": 4.52, "gap_in_hse06_ev": 5.62, "gap_in_r2scan_ev": 4.49, "cells_found_to_trap_one_hole_stably_with_nothing_added_in_hse06": "6 of 6", "level_of_that_hole_above_valence_edge_in_hse06_ev": {"mean": 1.0, "standard_deviation": 0.14, "sites": 6}, "cells_found_to_trap_one_electron_stably_with_nothing_added_in_hse06": "5 of 5", "level_of_that_electron_above_valence_edge_in_hse06_ev": {"mean": 5.04, "standard_deviation": 0.13, "sites": 5}}, "run_times": ["a batch of r²SCAN relaxations in our DFT code, 79 runs (108 atoms): 16 to 907 s each on 16 vCPUs (AMD EPYC).", "a batch of HSE06 relaxations in our DFT code, 39 runs (108 atoms): 47 to 2,458 s each on 16 vCPUs (AMD EPYC, Intel Xeon).", "a batch of HSE06 single points in our DFT code, 6 runs (108 atoms): 248 to 826 s each on 16 vCPUs (AMD EPYC)."]}